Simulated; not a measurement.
{"formula": "TlAgB2Cl8", "space_group": "R-3", "property": "relaxed structure and formation energy", "method": {"name": "r²SCAN+rVV10", "program": "our DFT code"}, "notes": ["A learned potential took the relaxation's first steps, and DFT finished it. No distortion of lower symmetry was looked for, except any that an order of spins or orbitals brings, so the crystal may be unstable against one.", "The values with spin–orbit coupling rest on a further run, with no atom moved. All the others leave it out. In our tests on six compounds, our DFT code and VASP differed by 0.01 eV per atom on average in the coupling's effect on the formation energy.", "The hull is built from a list of measured and predicted phases of these elements, in the same method. Most of those were relaxed by a learned potential and then loosely by DFT, which in a few left the potential's cell as it was.", "In our tests the cohesive energies of 22 transition metals missed by 0.4 eV per atom on average, and a compound carries its elements' errors in proportion.", "Without spin–orbit coupling, which lowers free atoms of Tl, Pb, Bi and Po, the cohesive energy is too high.", "A label such as Cl1 counts that element's sites, in the structure's order.", "Our list of phases has no other structure of this formula, so none was compared.", "r²SCAN+rVV10 puts Cu's and Ag's filled d levels too high, so such a compound's gap is typically 1 to 2 eV too narrow, and can close.", "With spin–orbit coupling a gap in r²SCAN+rVV10 is usually too narrow, so it needn't be nearer the real one than the gap without."], "values": {"formation_energy_eV_per_atom": -1.11, "energy_above_hull_meV_per_atom": 4, "cohesive_energy_eV_per_atom": 3.49, "band_gap_eV": 4.55, "gap_is_direct": false, "least_direct_gap_eV": 4.73, "density_g_per_cm3": 3.82, "volume_Å3_per_atom": 22.4, "magnetic_order": "none", "formation_energy_with_spin_orbit_eV_per_atom": -1.092, "band_gap_with_spin_orbit_eV": 4.23, "least_direct_gap_with_spin_orbit_eV": 4.41, "dimensions_of_bonding": 3, "is_polar": false, "nearest_neighbours_Å": {"B–Cl": 1.85, "Ag–Cl": 2.75, "Tl–Cl": 3.38}, "neighbours": {"Tl": "12 Cl (6 at 3.38 and 6 at 3.46 Å) [TlCl₁₂ cuboctahedron]", "Ag": "6 Cl at 2.75 Å [AgCl₆ octahedron]", "B": "4 Cl (1 at 1.85 and 3 at 1.86 Å)", "Cl1": "1 B at 1.85 Å and 3 Tl at 3.46 Å", "Cl2": "1 B at 1.86 Å, 1 Ag at 2.75 Å (B–Cl–Ag 125°) and 1 Tl at 3.38 Å"}, "lowest_mixture_of_other_formulas": [{"formula": "TlBCl4", "space_group": "P2/c", "share_of_atoms": 0.5, "formation_energy_eV_per_atom": -1.22, "structure_is_by_analogy": true}, {"formula": "BCl3", "space_group": "P6_3/m", "share_of_atoms": 0.333, "formation_energy_eV_per_atom": -1.172, "structure_is_from": "the Materials Project"}, {"formula": "AgCl", "space_group": "Fm-3m", "share_of_atoms": 0.167, "formation_energy_eV_per_atom": -0.673, "structure_is_from": "the Materials Project"}], "energy_above_that_mixture_meV_per_atom": 4}, "structure": {"cell": {"a": 5.979, "c": 26.042}, "sites": [["Tl", "3a", 0, 0, 0], ["Ag", "3b", 0, 0, 0.5], ["B", "6c", 0, 0, 0.2527], ["Cl", "6c", 0, 0, 0.3237], ["Cl", "18f", 0.0233, 0.3056, 0.7708]], "relaxed_in": "r²SCAN+rVV10", "before_relaxation": {"source": "a calculated one from the Alexandria database", "space_group": "R-3", "cell": {"a": 6.146, "c": 27.655}, "sites": [["Tl", "3a", 0, 0, 0], ["Ag", "3b", 0, 0, 0.5], ["B", "6c", 0, 0, 0.2499], ["Cl", "6c", 0, 0, 0.3171], ["Cl", "18f", 0.0157, 0.2953, 0.7719]]}}, "notes_on_the_results": {"notes": ["Through its 12 Cl, Tl shares edges with 6 Tl and 6 B, and corners with 6 Ag. Through its 6 Cl, Ag shares corners with 6 Tl and 6 B. Through its 4 Cl, B shares edges with 3 Tl, and corners with 3 Ag.", "The formation energy is relative to hcp Tl, fcc Ag, α-rhombohedral B and Cl₂ molecules.", "No moments survive from a start with parallel spins.", "The band gap is indirect, from the zone-boundary point k = (0, 0.5, 1) to the zone-boundary point k = (0, 0, 1.5). The least direct gap lies at the zone-boundary point k = (0, 0, 1.5). Here k is in the reciprocal axes of the conventional cell."], "on_the_method": {"known_error": "On compounds with a large volume per atom in our tests, it missed measured formation enthalpies by 0.06 eV per atom and volumes by 1.7% on average. Its competing phases and elements may have used any of our builds. Put on one zero, their energies agreed within 0.13 meV per atom in nine of ten, but about one magnetic run in fifty ended in another state."}}, "run_times": {"relaxation_and_ground_state": ["The learned potential PET-MAD, first guess at the structure, which DFT may not use (12 atoms): 12 s on 4 vCPUs (Intel Xeon).", "Our DFT code, r²SCAN+rVV10 single point, 2 runs (12 atoms): 10 s (25 k-points) and 16 s (32 k-points, spin-polarised) on 4 vCPUs (Intel Xeon).", "Our DFT code, r²SCAN+rVV10 relaxation (12 atoms, 32 k-points, 7 steps): 25 s on 4 vCPUs (Intel Xeon).", "Our DFT code, r²SCAN+rVV10 relaxation (12 atoms, 196 k-points, 2 steps): 11 s on 16 vCPUs (Intel Xeon).", "Our DFT code, r²SCAN+rVV10 single point with band energies (12 atoms, 32 k-points, bands at 51 k-points): 8 s on 16 vCPUs (Intel Xeon).", "Our DFT code, r²SCAN+rVV10 single point with band energies, 2 runs (12 atoms, 32 k-points): 6 s (bands at 15 k-points) and 10 s (bands at 34 k-points) on 4 vCPUs (Intel Xeon).", "Our DFT code, r²SCAN+rVV10+SOC single point with band energies, 2 runs (12 atoms, 25 k-points): 7 s (bands at 9 k-points) and 8 s (with a search for the band edges over many further k-points) on 16 vCPUs (Intel Xeon).", "Together these used 14 vCPU-minutes."]}}